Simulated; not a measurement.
{"formula": "Mg2TeS", "space_group": "R3m", "property": "lattice thermal conductivity", "of": {"temperature_K": 300}, "method": {"name": "the phonons' Boltzmann equation with three-phonon, four-phonon and isotope scattering, and wave-like tunnelling between branches, on forces from r²SCAN+rVV10", "program": "The DFT code, phono3py 4.13 and FourPhonon 1.3, with our own scripts for the force constants", "known_error": "In our test of r²SCAN near 300 K on 44 crystals that are bonded in three dimensions, it lay typically 13% above single crystals' measured values and 50% above polycrystals', and one in ten was off by a factor of 2."}, "notes": ["Te and S are ordered here on sites with like surroundings, over which a real sample may mix them at random. The conductivity is the ordered model's. Scattering by disorder is left out, so the disordered alloy's may be several times lower, above all where it mixes unlike masses.", "The conductivity is a mean over directions, for the perfect lattice as it is at 0 K, whether or not that survives to this temperature.", "The force constants were fitted to the forces in 150 randomly displaced supercells, with Born charges found by perturbation theory with r²SCAN.", "The strongest bonds set the cubic forces' share, which says little of a loosely held atom.", "The carriers' medians are weighted by the heat that each mode carries, and that of the free path needn't be the product of the other two. These medians follow whichever modes still carry the heat, so more scattering can raise them.", "Branches are counted from the lowest at each wavevector.", "The phonons' mesh has 3,249 wavevectors, and a listed mode's share of the heat is that of all its equivalent wavevectors together. The modes nearest Γ also stand for the longer waves that the mesh misses, so their shares, and those of the lowest frequencies, depend on the mesh.", "Tunnelling between branches is in the conductivity, and is left out of the shares of the heat and of the medians.", "The grains' walls are taken to scatter every phonon. The values by axis within one grain include tunnelling.", "An element's sites are numbered in the order in which the structure lists them.", "Wavevectors q are in the reciprocal axes of the conventional cell.", "The values leave out spin–orbit coupling.", "The remaining notes are on the crystal's structure and ground state.", "The gap in r²SCAN+rVV10 is typically 20 to 30% too narrow, by our tests.", "With spin–orbit coupling a gap in r²SCAN+rVV10 is usually too narrow, so it needn't be nearer the real one than the gap without."], "caution": "The crystal's structure or ground state is in some doubt; see the notes after the results.", "values": {"conductivity_W_per_m_K": 11, "conductivity_by_axis_W_per_m_K": {"a": 13, "b": 13, "c": 8.6}, "isotopically_pure_conductivity_W_per_m_K": 12, "conductivity_in_100_nm_grains_W_per_m_K": 6.7, "conductivity_by_axis_within_one_100_nm_grain_W_per_m_K": {"a": 8.0, "b": 8.0, "c": 4.1}, "frequency_below_which_heat_is_carried_in_100_nm_grains_cm-1": {"50%": 66, "90%": 150}, "percent_of_heat_by_the_lowest_three_branches_in_100_nm_grains": 62, "lattice_thermal_diffusivity_mm2_per_s": 8.4, "isochoric_heat_capacity_MJ_per_m3_K": 1.37, "heat_carriers": {"median_free_path_nm": 56, "median_speed_km_per_s": 2.3, "median_lifetime_ps": 28, "percent_of_heat_capacity_that_carries_half_the_heat": 3.8}, "frequency_below_which_heat_is_carried_cm-1": {"50%": 53, "90%": 132}, "percent_of_heat_by_frequency_cm-1": {"0 to 20": 8, "20 to 40": 26, "40 to 60": 26, "60 to 80": 14, "80 to 100": 7, "100 to 120": 6, "120 to 140": 5, "140 to 160": 3, "160 to 180": 1, "over 180": 4}, "percent_of_heat_by_branch": {"1": 21, "2": 33, "3": 21, "4": 11, "5": 10, "6": 3, "7 to 12": 1}, "modes_that_carry_the_most_heat": [{"branch": 3, "at": "q = (1/19, 0, 0)", "equivalent_wavevectors": 6, "frequency_cm-1": 23, "speed_km_per_s": 4.8, "lifetime_ps": 130, "percent_of_heat": 3.2}, {"branch": 2, "at": "q = (1/19, 0, 0)", "equivalent_wavevectors": 6, "frequency_cm-1": 12, "speed_km_per_s": 2.5, "lifetime_ps": 290, "percent_of_heat": 2.0}, {"branch": 3, "at": "q = (0, 1/19, 1/3)", "equivalent_wavevectors": 6, "frequency_cm-1": 33, "speed_km_per_s": 4.3, "lifetime_ps": 86, "percent_of_heat": 1.7}, {"branch": 1, "at": "q = (1/19, 0, 0)", "equivalent_wavevectors": 6, "frequency_cm-1": 10, "speed_km_per_s": 2.4, "lifetime_ps": 260, "percent_of_heat": 1.6}, {"branch": 3, "at": "q = (1/19, 0, 1/3)", "equivalent_wavevectors": 6, "frequency_cm-1": 31, "speed_km_per_s": 4.4, "lifetime_ps": 78, "percent_of_heat": 1.6}, {"branch": 3, "at": "q = (0, 0, 1/3)", "equivalent_wavevectors": 2, "frequency_cm-1": 28, "speed_km_per_s": 5.2, "lifetime_ps": 120, "percent_of_heat": 1.4}, {"branch": 2, "at": "q = (1/19, 0, 1/3)", "equivalent_wavevectors": 6, "frequency_cm-1": 18, "speed_km_per_s": 2.4, "lifetime_ps": 230, "percent_of_heat": 1.4}, {"branch": 3, "at": "q = (1/19, 1/19, 1/3)", "equivalent_wavevectors": 12, "frequency_cm-1": 43, "speed_km_per_s": 3.9, "lifetime_ps": 48, "percent_of_heat": 1.2}], "heat_capacity_weighted_anharmonic_linewidth_percent_of_frequency": 0.91, "cubic_forces_at_classical_thermal_displacements_percent_of_harmonic": 21, "four_phonon_percent_of_heat_carrying_phonons_scattering": 14, "tunnelling_percent_of_conductivity": 1}, "structure": {"cell": {"a": 4.26, "c": 21.056}, "sites": [["Mg", "3a", 0, 0, 0], ["Mg", "3a", 0, 0, 0.4805], ["Te", "3a", 0, 0, 0.6124], ["S", "3a", 0, 0, 0.1159]], "relaxed_in": "r²SCAN+rVV10", "starting_structure": "a calculated one from the Materials Project"}, "ground_state": {"method": "r²SCAN+rVV10", "program": "dft", "energy_above_hull_meV_per_atom": 97, "magnetic_order": "none"}, "notes_on_the_results": {"notes": ["The conductivity would be 19% higher without four-phonon scattering, and 6% lower in the relaxation-time approximation.", "Our own correction for the longest sound waves, which phono3py's mesh samples poorly, gives 7% of the conductivity.", "By the fitted force constants, the lowest optical mode at Γ is 63 cm⁻¹, moving the atoms mostly perpendicular to c, with 39% of its kinetic energy on S, 37% on Mg (34% on Mg2) and 24% on Te; and the lowest mode of the waves that double the cell, at q = (0, 0, 3/2), is 32 cm⁻¹, moving the atoms mostly perpendicular to c, with 78% of its kinetic energy on Te and 17% on Mg (15% on Mg1). Under 40 cm⁻¹ the fit can be off by tens of cm⁻¹, and can hide a weak instability. A mode can be low because its atoms are heavy, so these shares needn't show which atom is held most loosely.", "A separate calculation of its harmonic spectrum, by frozen waves, found no imaginary mode at its own wavevectors.", "The remaining notes are on the crystal's structure and ground state.", "Another structure of this formula, one from Alexandria in space group I-42d, lies 42 meV per atom below the crystal."]}, "run_times": {"this_property": ["Drawing of randomly displaced supercells: 1 s on 4 vCPUs (AMD EPYC).", "r²SCAN+rVV10 single point, 80 runs: from 5 s (32 atoms, 2×2×2 k-mesh) to 16 s (32 atoms, 18 k-points) on 16 vCPUs, summing to 11 min.", "r²SCAN+rVV10 single point, 74 runs: from 7 s (16 atoms, 2×2×2 k-mesh) to 21 s (28 atoms, 2×2×2 k-mesh) on 4 vCPUs (AMD EPYC), summing to 18 min.", "r²SCAN DFPT permittivity and Born charges with their ground state (4 atoms, 196 k-points, further k-points of its own for the field's response): 44 s on 4 vCPUs (AMD EPYC).", "phono3py and FourPhonon, phonon Boltzmann transport with three-phonon scattering and randomly sampled four-phonon processes, after a fit of force constants to given forces (4 atoms, 3,249 three-phonon q-points): 3.2 min on 16 vCPUs (AMD EPYC).", "Together these used 5.2 vCPU-hours."]}}